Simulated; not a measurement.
{"formula": "CuV2F12", "space_group": "P-1", "property": "magnetic ground state among collinear orders", "method": {"name": "r²SCAN+U+rVV10 (U = 3 eV on Cu and 1 eV on V)", "program": "dft", "known_error": "It can choose the wrong order, or give one to a crystal that really has none, and on three antiferromagnets of divalent Cu in our tests, r²SCAN with a U made the strongest coupling 1.3 to 1.9 times the measured one. Its competing phases and elements may have used one too. Put on one zero, their energies agreed within 0.13 meV per atom in nine of ten, but about one magnetic run in fifty ended in another state."}, "notes": ["The moments are spins alone, and a site's is that within a sphere whose radius is about 0.4 of its atom's shortest bond.", "A label such as F2 counts that element's sites, in the structure's order.", "In our tests on five chlorides and bromides, the gap in r²SCAN with a U was up to 1.5 eV too narrow. We have tested no fluoride, whose gap may be several eV too narrow."], "caution": "Some of these results are doubtful; see the notes after them.", "structure": {"cell": {"a": 4.825, "b": 5.138, "c": 8.444, "alpha": 75.36, "beta": 88.1, "gamma": 63.05}, "sites": [["Cu", "1a", 0, 0, 0], ["V", "2i", 0.2289, 0.5116, 0.732], ["F", "2i", 0.17, 0.2671, 0.2795], ["F", "2i", 0.1937, 0.2556, 0.9313], ["F", "2i", 0.2062, 0.2697, 0.6315], ["F", "2i", 0.2592, 0.7376, 0.8694], ["F", "2i", 0.2858, 0.7404, 0.5624], ["F", "2i", 0.3593, 0.715, 0.2118]], "relaxed_in": "r²SCAN+U+rVV10 (U = 3 eV on Cu and 1 eV on V)", "starting_structure": "a guess, made by putting other elements into another crystal's structure, and relaxing or resizing it with learned potentials"}, "values": {"magnetic_order": "ferromagnetic", "kind_of_order_is_decided_in_this_method": false, "net_moment_μB_per_formula_unit": 1.0, "magnetisation_T": 0.065, "site_moments_μB": {"Cu": 0.82, "F2": 0.04, "F4": 0.04}, "list_of_orders": [{"order": "spins opposed in none of the Cu–Cu pairs at 4.82 Å, none at 5.14 Å and all at 8.44 Å", "energy_meV_per_magnetic_atom": 0.0}, {"order": "parallel spins", "energy_meV_per_magnetic_atom": 0}, {"order": "spins opposed in all of the Cu–Cu pairs at 4.82 Å, none at 5.14 Å and none at 8.44 Å", "energy_meV_per_magnetic_atom": 0.1}, {"order": "spins opposed in all of the Cu–Cu pairs at 4.82 Å, none at 5.14 Å and all at 8.44 Å", "energy_meV_per_magnetic_atom": 0.1}]}, "ground_state": {"method": "r²SCAN+U+rVV10", "program": "dft", "energy_above_hull_meV_per_atom": 0}, "notes_on_the_results": {"notes": ["By their coarse meshes of k-points, the list's energies can be several meV off.", "The lowest orders that were compared lie within 1 meV per magnetic atom of each other, so in this method the crystal would order only below about 10 K, if at all, unless other pairs of spins couple more strongly.", "The magnetic order is undecided, since the lowest states are too close to rank with confidence. One of them has opposed spins and no net moment, and the values are for another.", "This is the lowest state found from nine collinear starts. The list's distances and energies, per Cu, are from rougher runs with fewer k-points, on the structure relaxed from parallel spins. With the full k-points, and relaxed only where that promised a gain, the best other state lies within 0.1 meV per Cu of it. In the rougher runs, an opposed order at +0.3 meV per Cu has a gap in r²SCAN+U+rVV10 that is 0.06 eV wider than parallel spins'. The list leaves out further states, from +0.2 up.", "The electrons with a U may settle in several states, and this is the lowest that a search found in this cell."]}}